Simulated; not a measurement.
{"formula": "Sr2RhO3", "space_group": "Immm", "property": "surface energy and band edges", "of": {"face": "(0 0 1)", "termination": "O, with Sr at 0.16 Å beneath it as cut"}, "method": {"name": "r²SCAN on a slab, with HSE06 for the band edges that are marked so", "program": "dft", "known_error": "Magnets with a gap are untested, and on ten faces of other crystals ionisation energies were on average 0.8 eV too low in r²SCAN and 0.4 eV off in HSE06, and up to 1.7 and 1.1 too low."}, "notes": ["The slab was started in the crystal's magnetic order, and no other was tried at the face.", "The moments are sizes, for each element's outermost atoms, however deep those lie. Each is within a sphere whose radius is about 0.4 of its atom's shortest bond, so a change in that bond at the face changes the value by that alone.", "The cut breaks 14.4 Sr–O (2.46 to 2.48 Å) bonds per nm², for the two new faces together.", "The slab's atoms weren't shaken in DFT, so any distortion that orders the orbitals at the face may have been missed. In our tests with a U on six faces whose ions have a choice of orbitals, shaking lowered two surface energies, by 12 and 23%.", "The slab is bare and stoichiometric. A learned potential (PET-OMat) chose its cut and starting positions, from which r²SCAN relaxed it, with its middle held. A reconstruction may have been missed.", "The remaining notes are on the crystal's structure and ground state.", "r²SCAN can choose the wrong magnetic order, or give one to a crystal that really has none."], "caution": "Some of these results are doubtful; see the notes after them.", "values": {"surface_energy_J_per_m2": 0.75, "ionisation_energy_eV": 2.39, "electron_affinity_eV": 2.18, "ionisation_energy_hse06_eV": 3.02, "electron_affinity_hse06_eV": 1.6, "gap_at_face_eV": 0.21, "tensile_surface_stress_averaged_over_directions_N_per_m": 2.0, "outer_atoms_move_out_from_slab_middle_A": {"O": 0.0}, "moment_within_spheres_of_topmost_atoms_μB": {"Rh": 0.46}, "their_moment_within_spheres_in_the_crystal_μB": {"Rh": 0.44}}, "structure": {"cell": {"a": 3.61, "b": 3.837, "c": 12.987}, "sites": [["Sr", "4i", 0, 0, 0.3511], ["Rh", "2a", 0, 0, 0], ["O", "2d", 0.5, 0, 0.5], ["O", "4i", 0, 0, 0.1609]], "relaxed_in": "r²SCAN", "starting_structure": "a calculated one from the Alexandria database", "slab": {"atoms": 72, "thickness_A": 19.5, "surface_cell": {"a": 3.61, "b": 15.35, "gamma": 90.0}}}, "ground_state": {"method": "r²SCAN", "program": "dft", "energy_above_hull_meV_per_atom": 14, "magnetic_order": "antiferromagnetic"}, "notes_on_the_results": {"notes": ["Those differ slightly, which adds to the error of any difference between the runs, and can by itself fail a check.", "In HSE06 the crystal and the slab may have their open shells in different states, so its band edges are less sure.", "The remaining notes are on the crystal's structure and ground state.", "In its magnetic order, a distortion shifts atoms by up to 0.02 Å, which is averaged out in the structure that is given.", "Without a U, the gap in r²SCAN of a compound with moments on an open d shell can be several times too narrow.", "The ground state leaves out spin–orbit coupling, which is strong on Rh, and can change or remove the moments, and with them the order and any gap."]}, "run_times": {"this_property": ["The learned potential PET-OMat, first guess at the structure, which DFT may not use (24 atoms): 14 s on 4 vCPUs (Intel Xeon).", "The learned potential PET-OMat, screening and relaxations of candidate slabs, 4 runs: from 61 s (at most 96 atoms, 1 face) to 3.6 min (at most 200 atoms, 5 faces) on 16 vCPUs, summing to 8.9 min.", "r²SCAN relaxation in a fixed cell, 6 runs (spin-polarised, cell with vacuum): from 44 s (48 atoms, 14 k-points, 4 steps) to 11 min (144 atoms, 8 k-points, 7 steps) on 16 vCPUs, summing to 29 min.", "r²SCAN single point, 16 runs (spin-polarised): from 23 s (24 atoms, 80 k-points) to 8.2 min (144 atoms, 8 k-points, cell with vacuum) on 16 vCPUs, summing to 40 min.", "r²SCAN single point with band energies, 5 runs (spin-polarised): from 11 s (24 atoms, 100 k-points, bands at 1 k-point) to 15 min (144 atoms, 8 k-points, bands at 11 k-points, cell with vacuum) on 16 vCPUs, summing to 33 min.", "r²SCAN single point with band energies (24 atoms, 24 k-points, bands at 1 k-point, spin-polarised): 16 s on 4 vCPUs (AMD EPYC).", "HSE06 single point with band energies, 2 runs (24 atoms, 24 k-points, bands at 7 k-points, spin-polarised): 64 s to 2.3 min each on 16 vCPUs (AMD EPYC).", "PBEsol+U single point, 2 runs (24 atoms, 12 k-points, spin-polarised): 16 to 18 s each on 4 vCPUs (AMD EPYC).", "PBEsol+U search for the lowest filling of the orbitals (24 atoms, 12 k-points, spin-polarised, light settings): 8.3 min on 4 vCPUs (AMD EPYC).", "HSE06 single point, 3 runs (spin-polarised, cell with vacuum): from 13 min (48 atoms, 10 k-points) to 25 min (96 atoms, 3 k-points) on 16 vCPUs (AMD EPYC), summing to 53 min.", "HSE06 single point (72 atoms, 6 k-points, spin-polarised, cell with vacuum): 23 min on 32 vCPUs (Intel Xeon).", "r²SCAN single point (144 atoms, 8 k-points, spin-polarised, cell with vacuum): 52 min on 32 vCPUs (AMD EPYC).", "r²SCAN relaxation in a fixed cell (96 atoms, 8 k-points, spin-polarised, cell with vacuum, 10 steps): 4.2 h on 16 vCPUs (AMD EPYC).", "r²SCAN relaxation in a fixed cell (144 atoms, 8 k-points, spin-polarised, cell with vacuum, 12 steps): 7.0 h on 32 vCPUs (Intel Xeon).", "Together these used 377 vCPU-hours.", "These runs were for 4 cuts of its faces together."]}}